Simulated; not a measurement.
{"material": "amorphous C₅₇H₃₁Si₁₂ at 1.929 g/cm³", "family": "covalent amorphous films", "design": {"base": "C", "second": "H", "second_percent": 31, "third": "Si", "third_percent": 12, "fourth": null, "fourth_percent": 0, "packing": 76}, "nominal_atomic_percent": {"C": 57.0, "H": 31.0, "Si": 12.0}, "method": "One cell of this glass, which learned potentials quenched from the melt and DFT then relaxed. One cell's values scatter about the glass's. Springs hindered gas molecules from forming while it was hot, and where there is Si they also hinder any O from bonding to C or H. The density is an input. So fast a quench leaves far more dangling bonds than a real film has, and the composition may really crystallise or unmix. VASP then calculated the cells in r²SCAN+rVV10 at one k-point, without spin. A cell counts as relaxed if no force is over 0.15 eV/Å. A learned potential proposes how the ions follow a strain or a field, and directions in which it slides are pinned. That can leave one cell's modulus a fifth too high. The moduli are Voigt's averages, an upper bound. Neighbours are counted within 0.4 Å of the sum of their covalent radii but not across four-membered rings, and their means are over the atoms other than hydrogen. The mean bond length averages each kind of bond's median, and leaves out bonds to hydrogen. The formation energy is from the elements' crystals and molecules, whose runs had their own cutoff and k-meshes, with no correction. The electrons' responses are plain r²SCAN's. The spectrum is of independent electrons on a finer mesh, with the empty bands raised by HSE06's shift. The index is at 633 nm, from ε∞ in a finite field, with that spectrum's dispersion. A defect's absorption can pull a cell's index below √ε∞.", "check_against_measurements": {"summary": "Against measurements on deposited films, at their measured densities, this method's mean error, and its root-mean-square error in a change, were: Young's modulus 15% high and 31% (9 cases, and 4 with no value); index 31% high and 76% (10 cases, and 7 with no value); dielectric constant κ 4% low and 23% (13 cases, and 1 with no value). Over amorphous materials of all sorts, they were 1% high and 2% for 50 bond lengths, and 1% high and 13% for 53 coordination numbers. The index did no better than predicting no change. No formation energy or thermal conductivity was compared.", "properties": {"Young's modulus": {"bar": "missed, with an error in a change of 31%, against a bar of 22% and 143% for predicting no change", "least_change_taken_as_resolved": "37%"}, "dielectric constant κ": {"bar": "missed, with an error in a change of 23%, against a bar of 15% and 40% for predicting no change", "least_change_taken_as_resolved": "27%"}, "mean bond length": {"bar": "missed, with an error in a change of 2.7% among films, against a bar of 2% and 22% for predicting no change", "least_change_taken_as_resolved": "4%"}, "mean coordination number": {"bar": "missed, with an error in a change of 13% (15% among films), against a bar of 10% and 69% for predicting no change", "least_change_taken_as_resolved": "17%"}}, "failed": {"refractive index": "an error in a change of 76%, against a bar of 3.5% and 18% for predicting no change"}}, "atoms_in_the_cell": {"C": 73, "H": 40, "Si": 15}, "density_g_per_cm3": 1.929, "youngs_modulus_gpa": 119.164, "mean_coordination": 3.455, "mean_bond_length_angstrom": 1.656, "formation_energy_ev_per_atom": 0.231, "pressure_gpa": 0.212, "bulk_modulus_gpa": 82.239, "shear_modulus_gpa": 47.344, "hse06_gap_between_levels_at_gamma_ev": 0.425, "failures": ["It gave no response to a field. Its gap in r²SCAN is under 0.25 eV, which is too narrow for a finite field."], "structure_from_the_learned_potential": {"cubic_cell_side_angstrom": 10.483, "positions_angstrom": {"C": [[3.948, 0.942, 4.982], [8.079, 4.114, 0.997], [0.466, 3.232, 7.979], [9.415, 10.23, 7.17], [2.984, 3.614, 1.815], [3.721, 9.603, 2.064], [0.2, 3.948, 6.872], [8.092, 1.045, 5.382], [1.088, 4.196, 5.812], [2.531, 6.549, 3.772], [0.058, 10.385, 1.728], [4.516, 9.359, 6.77], [7.387, 5.349, 5.523], [2.53, 7.61, 2.806], [8.856, 4.062, 8.36], [10.08, 4.085, 2.128], [9.634, 4.877, 4.451], [3.753, 8.286, 2.509], [3.332, 9.283, 9.607], [6.949, 6.607, 4.822], [3.619, 1.211, 8.921], [8.115, 0.164, 6.452], [5.328, 0.726, 5.325], [6.147, 7.196, 9.289], [9.442, 3.753, 0.922], [3.957, 0.01, 9.737], [9.178, 4.534, 3.117], [6.008, 8.098, 8.193], [6.89, 10.014, 6.927], [7.895, 8.574, 10.195], [5.026, 10.22, 1.648], [1.695, 5.334, 3.669], [2.411, 8.691, 8.662], [7.784, 4.432, 2.455], [0.343, 1.87, 0.161], [5.602, 10.212, 6.386], [4.823, 8.194, 7.484], [2.214, 1.162, 1.708], [3.183, 2.136, 1.725], [10.057, 2.959, 10.341], [2.915, 0.22, 5.526], [8.058, 9.171, 8.925], [3.525, 6.797, 4.853], [8.124, 8.97, 2.215], [7.542, 4.361, 8.97], [2.841, 6.579, 9.839], [10.039, 8.941, 6.646], [9.369, 4.634, 7.0], [0.638, 4.851, 4.676], [7.002, 7.478, 10.302], [1.958, 9.354, 7.373], [1.285, 9.498, 1.963], [9.992, 10.329, 9.715], [5.094, 7.583, 2.548], [1.312, 8.178, 2.37], [3.949, 4.385, 0.838], [0.64, 0.808, 9.623], [9.872, 3.347, 8.931], [0.84, 8.585, 6.698], [8.612, 9.097, 0.803], [7.012, 9.06, 7.98], [2.473, 10.248, 1.904], [3.153, 9.72, 6.48], [9.166, 9.991, 8.654], [8.717, 4.908, 5.604], [1.557, 0.611, 5.105], [5.102, 4.577, 3.972], [9.089, 1.181, 4.273], [9.694, 9.92, 0.549], [7.176, 4.14, 10.43], [0.691, 1.35, 1.532], [2.106, 7.383, 8.856], [5.036, 0.195, 0.206]], "H": [[0.945, 10.223, 4.9], [8.359, 7.975, 2.626], [1.071, 1.206, 5.884], [10.101, 1.366, 4.626], [4.258, 5.348, 1.251], [1.927, 3.948, 9.606], [7.681, 6.897, 4.059], [6.966, 7.436, 5.548], [9.912, 9.13, 4.171], [2.883, 1.803, 9.478], [10.112, 0.572, 7.044], [3.855, 6.967, 9.916], [3.74, 1.508, 4.087], [1.387, 6.893, 8.216], [8.846, 2.039, 3.646], [4.08, 7.423, 7.595], [5.504, 6.331, 9.343], [1.539, 10.332, 7.617], [3.638, 8.594, 10.377], [1.612, 1.237, 4.215], [1.415, 2.752, 8.138], [2.447, 6.703, 0.367], [9.61, 5.68, 7.29], [6.788, 3.84, 8.356], [1.115, 7.641, 6.235], [1.553, 0.29, 9.898], [5.761, 0.268, 4.408], [7.239, 5.38, 2.541], [3.161, 0.981, 7.964], [1.236, 5.536, 0.872], [5.202, 7.014, 1.616], [3.346, 6.166, 5.724], [0.312, 2.02, 2.304], [7.062, 6.828, 0.682], [7.305, 5.412, 8.756], [6.308, 9.379, 3.965], [3.496, 7.848, 5.143], [0.738, 1.174, 8.618], [9.342, 8.241, 6.194], [0.397, 7.615, 2.516]], "Si": [[6.601, 2.101, 5.193], [5.904, 4.265, 5.764], [2.762, 3.41, 5.805], [6.299, 3.327, 3.206], [1.337, 4.61, 1.996], [3.32, 4.116, 3.694], [6.531, 1.211, 10.195], [5.228, 6.425, 4.029], [9.357, 10.085, 3.211], [5.107, 2.297, 8.648], [3.139, 4.77, 9.604], [6.272, 9.066, 2.531], [4.234, 4.1, 7.471], [5.015, 1.675, 1.78], [5.468, 3.484, 0.174]]}}, "structure_relaxed_by_dft": {"cubic_cell_side_angstrom": 10.483, "positions_angstrom": {"C": [[3.682, 1.257, 5.151], [8.151, 4.142, 0.963], [0.545, 3.1, 7.952], [9.335, 10.231, 7.16], [3.03, 3.612, 1.765], [3.752, 9.624, 2.108], [0.296, 3.742, 6.79], [8.009, 1.01, 5.319], [1.202, 3.906, 5.708], [2.59, 6.513, 3.791], [0.072, 10.329, 1.722], [4.417, 9.424, 6.783], [7.482, 5.268, 5.449], [2.584, 7.588, 2.829], [8.95, 4.01, 8.297], [10.158, 4.064, 2.096], [9.745, 4.819, 4.438], [3.791, 8.311, 2.561], [3.318, 9.353, 9.645], [7.043, 6.626, 4.919], [3.616, 1.271, 8.945], [8.037, 0.198, 6.434], [5.138, 0.86, 5.352], [6.105, 7.202, 9.216], [9.495, 3.745, 0.885], [3.942, 0.08, 9.764], [9.28, 4.528, 3.087], [5.939, 8.137, 8.151], [6.776, 10.102, 6.937], [7.825, 8.596, 10.18], [5.053, 10.242, 1.652], [1.767, 5.293, 3.652], [2.372, 8.737, 8.728], [7.888, 4.484, 2.435], [0.352, 1.821, 0.163], [5.47, 10.315, 6.425], [4.741, 8.24, 7.442], [2.214, 1.148, 1.714], [3.196, 2.124, 1.71], [10.107, 2.929, 10.319], [2.719, 0.28, 5.625], [7.98, 9.221, 8.925], [3.565, 6.763, 4.902], [8.13, 8.926, 2.213], [7.663, 4.423, 8.925], [2.906, 6.63, 9.897], [9.946, 8.909, 6.679], [9.493, 4.507, 6.919], [0.775, 4.693, 4.653], [6.933, 7.492, 10.258], [1.848, 9.34, 7.43], [1.307, 9.46, 1.967], [9.967, 10.31, 9.706], [5.143, 7.62, 2.593], [1.351, 8.141, 2.378], [3.982, 4.336, 0.737], [0.638, 0.759, 9.624], [9.952, 3.29, 8.897], [0.745, 8.531, 6.787], [8.584, 9.082, 0.79], [6.923, 9.121, 7.966], [2.486, 10.241, 1.915], [3.016, 9.766, 6.495], [9.101, 10.022, 8.658], [8.851, 4.842, 5.549], [1.346, 0.624, 5.206], [5.184, 4.633, 3.937], [8.994, 1.156, 4.189], [9.683, 9.882, 0.541], [7.242, 4.139, 10.381], [0.68, 1.307, 1.541], [2.076, 7.436, 8.99], [5.049, 0.246, 0.223]], "H": [[0.714, 10.232, 5.118], [8.358, 7.919, 2.608], [0.873, 1.326, 5.904], [9.981, 1.522, 4.477], [4.349, 5.29, 1.148], [1.844, 4.133, 9.539], [7.777, 7.062, 4.226], [6.966, 7.339, 5.757], [9.931, 9.094, 4.189], [2.948, 1.922, 9.531], [10.049, 0.557, 7.015], [3.916, 7.041, 9.953], [3.539, 1.406, 4.075], [1.308, 6.934, 8.408], [8.627, 1.904, 3.475], [3.998, 7.47, 7.571], [5.519, 6.29, 9.214], [1.394, 10.298, 7.677], [3.625, 8.667, 10.419], [1.399, 1.132, 4.237], [1.499, 2.644, 8.16], [2.553, 6.648, 0.448], [9.829, 5.522, 7.242], [6.855, 4.064, 8.264], [1.023, 7.567, 6.357], [1.554, 0.233, 9.885], [5.325, 0.27, 4.434], [7.404, 5.467, 2.518], [3.093, 1.02, 8.022], [1.256, 5.578, 0.857], [5.247, 7.044, 1.664], [3.428, 6.078, 5.748], [0.278, 1.978, 2.304], [7.014, 6.809, 0.615], [7.581, 5.515, 8.797], [6.315, 9.493, 4.003], [3.478, 7.796, 5.243], [0.717, 1.142, 8.622], [9.242, 8.213, 6.224], [0.442, 7.558, 2.511]], "Si": [[6.512, 2.084, 5.138], [5.993, 4.262, 5.753], [2.981, 3.161, 5.682], [6.415, 3.407, 3.21], [1.398, 4.615, 1.953], [3.429, 4.136, 3.623], [6.631, 1.214, 10.182], [5.31, 6.471, 4.075], [9.355, 10.03, 3.204], [5.186, 2.249, 8.555], [3.148, 4.819, 9.541], [6.298, 9.112, 2.572], [4.295, 4.085, 7.454], [5.056, 1.727, 1.72], [5.534, 3.491, 0.022]]}}, "run_times": ["melt and quenches on learned NEPs in LAMMPS, and an anneal on PET-MAD-S 1.6, 6 runs (128 to 130 atoms): 4,321 to 5,590 s each on 4 vCPUs (Intel Xeon).", "r²SCAN+rVV10 relaxation in VASP, 5 runs (128 to 130 atoms): 338 to 735 s each on 16 vCPUs (AMD EPYC, Intel Xeon).", "r²SCAN response to a field in VASP, with no result, 2 runs: 60 to 104 s each on 16 vCPUs (AMD EPYC, Intel Xeon).", "r²SCAN+rVV10 elastic constants in VASP, 5 runs (128 to 130 atoms): 651 to 1,120 s each on 16 vCPUs (AMD EPYC, Intel Xeon).", "HSE06 levels in VASP, 3 runs (128 to 130 atoms): 78 to 114 s each on 16 vCPUs (AMD EPYC, Intel Xeon).", "r²SCAN optical spectrum in VASP, 3 runs (128 to 130 atoms): 369 to 629 s each on 16 vCPUs (AMD EPYC).", "r²SCAN response to a field in VASP (128 atoms): 2,878 s on 16 vCPUs (AMD EPYC).", "r²SCAN+rVV10 force constants in VASP (128 atoms): 2,181 s on 16 vCPUs (AMD EPYC)."]}